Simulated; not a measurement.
{"formula": "CdCN3H6I3", "space_group": "Cc", "property": "second-order optical susceptibility", "method": {"name": "r²SCAN perturbation theory to third order, for the electrons at low frequency with the ions held, on the structure from r²SCAN+rVV10", "program": "The DFT code, with our own scripts for the figures over directions", "known_error": "In our tests on 17 crystals with gaps over 1.5 eV in r²SCAN, a main entry was typically 15% from the one measured with infrared light and at worst 3 times it, in NaNO₂, and small entries were far rougher."}, "notes": ["The response has local fields but no excitons, and keeps r²SCAN's own gap, which is about 3.3 eV on its k-mesh, though a mesh can miss the band edges.", "d is half of χ⁽²⁾, in Voigt's notation with x along a, y along b and z normal to both. Symmetry, and Kleinman's at low frequency, gives the entries that aren't listed, and all change sign in the inverted crystal.", "A powder's d is Kurtz and Perry's root mean square over orientations, which ignores phase matching. The largest d is a size, without its sign.", "Miller's ratio is the powder's d over the cube of the mean linear susceptibility.", "The groups that contain hydrogen are held in one orientation here. In a real crystal such groups often turn or are disordered, which can average their share of the effect away.", "The values leave out spin–orbit coupling.", "The remaining notes are on the crystal's structure and ground state.", "The gap in r²SCAN+rVV10 is typically 20 to 30% too narrow, by our tests.", "With spin–orbit coupling a gap in r²SCAN+rVV10 is usually too narrow, so it needn't be nearer the real one than the gap without."], "values": {"powder_d_pm_per_V": 2.42, "largest_d_with_pump_and_harmonic_polarised_alike_pm_per_V": 4.2, "light_polarised_for_that_d": "at θ = 10° from z and φ = 0° from x", "d_pm_per_V": {"d33": -3.78, "d32": 1.88, "d31": 1.78, "d11": 1.76, "d13": -1.48, "d12": 1.17}, "refractive_indices_for_light_polarised": {"at θ = 74° from z and φ = 0° from x": 1.785, "along c": 1.848, "along b": 1.877}, "miller_ratio_pm_per_V": 0.181}, "structure": {"cell": {"a": 8.247, "b": 16.188, "c": 8.092, "beta": 106.2}, "sites": [["Cd", "4a", 0, 0.0463, 0], ["C", "4a", 0.0376, 0.3182, 0.5825], ["N", "4a", 0.0177, 0.355, 0.431], ["N", "4a", 0.0175, 0.3611, 0.7153], ["N", "4a", 0.082, 0.2391, 0.6022], ["H", "4a", 0.0162, 0.331, 0.8244], ["H", "4a", 0.0224, 0.3215, 0.327], ["H", "4a", 0.0939, 0.2109, 0.7161], ["H", "4a", 0.11, 0.2065, 0.5075], ["H", "4a", 0.4624, 0.0825, 0.1946], ["H", "4a", 0.4701, 0.0871, 0.9118], ["I", "4a", 0.0559, 0.2121, 0.0782], ["I", "4a", 0.2828, 0.0477, 0.5056], ["I", "4a", 0.295, 0.4504, 0.1498]], "relaxed_in": "r²SCAN+rVV10", "starting_structure": "a calculated one from the Materials Project"}, "ground_state": {"method": "r²SCAN+rVV10", "program": "dft", "energy_above_hull_meV_per_atom": 14, "magnetic_order": "none"}, "run_times": {"this_property": ["r²SCAN DFPT Raman tensors and χ⁽²⁾ with their ground state (28 atoms, 2×2×2 k-mesh, 4×4×4 k-mesh for the density and further k-points of its own for the field's response): 7.4 min on 16 vCPUs (Intel Xeon)."]}}